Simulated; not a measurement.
{"formula": "Sr2Au2Zn", "space_group": "C2/m", "property": "electric field gradients and quadrupole couplings", "method": {"name": "r²SCAN", "program": "dft", "known_error": "These runs use's own PAW data, which differ from the ground state's."}, "notes": ["The gradients are for atoms at rest. Vzz is the tensor's principal value of largest size. A coupling is the size of eQVzz/h, for the isotope's tabulated quadrupole moment Q (Stone, IAEA, INDC(NDS)-0833, 2021). A site's number counts its element's sites in the structure's order.", "Spin–orbit coupling is left out, which can move the gradients at and beside Au. In our tests it moved some heavy elements' by next to nothing, and Bi's in Bi₂Se₃ by over half."], "caution": "Some of these results are doubtful; see the notes after them.", "structure": {"cell": {"a": 11.423, "b": 4.556, "c": 11.477, "beta": 118.47}, "sites": [["Sr", "4i", 0.0123, 0, 0.34], ["Sr", "4i", 0.1907, 0, 0.1117], ["Au", "4i", 0.3475, 0, 0.433], ["Au", "4i", 0.4881, 0, 0.1224], ["Zn", "4i", 0.2788, 0, 0.6459]], "relaxed_in": "r²SCAN", "starting_structure": "a calculated one from the Alexandria database"}, "values": {"sites": {"Sr1": {"Vzz_1e21_V_per_m2": 2.25, "asymmetry": 0.84, "isotope": "87Sr", "quadrupole_coupling_size_MHz": 16.6, "highest_NQR_line_MHz": 2.6}, "Sr2": {"Vzz_1e21_V_per_m2": -2.08, "asymmetry": 0.56, "isotope": "87Sr", "quadrupole_coupling_size_MHz": 15.3, "highest_NQR_line_MHz": 2.49}, "Au1": {"Vzz_1e21_V_per_m2": 10.7, "asymmetry": 0.33, "Vzz_axis": "at 79° to its shortest bond (to Zn)", "isotope": "197Au", "quadrupole_coupling_size_MHz": 141, "highest_NQR_line_MHz": 71.9}, "Au2": {"Vzz_1e21_V_per_m2": -15.1, "asymmetry": 0.54, "Vzz_axis": "at 16° to its shortest bond (to Zn)", "isotope": "197Au", "quadrupole_coupling_size_MHz": 200, "highest_NQR_line_MHz": 105}, "Zn": {"Vzz_1e21_V_per_m2": 2.8, "asymmetry": 0.65, "isotope": "67Zn", "quadrupole_coupling_size_MHz": 8.26, "highest_NQR_line_MHz": 2.32}}}, "ground_state": {"method": "r²SCAN", "program": "dft", "energy_above_hull_meV_per_atom": 15, "magnetic_order": "none"}, "notes_on_the_results": {"notes": ["By Löwdin's projections in the DFT code, Au1's d orbitals hold 9.73 electrons, and dxy + dx²−y² − (dxz + dyz)/2 − dz² is 0.00, with z along the axis of Vzz; Au2's d orbitals hold 9.72 electrons, and dxy + dx²−y² − (dxz + dyz)/2 − dz² is 0.00, with z along the axis of Vzz. These counts move charge from anions to cations, so they compare only between sites with like neighbours, and to about 0.03 electron. A positive imbalance makes Vzz more positive, but uneven p orbitals, which aren't counted, often outweigh it.", "The gradient at Au1 and Au2 is less sure than the known error says. Those of linear gold(I) were 11 to 38% too small, and those of square-planar gold(III) up to 1.9 mm/s off, most of all where the measured one is near zero.", "At Sr1, Sr2 and Zn, a coarser mesh of k-points may change the gradient by up to a quarter, or by 0.04 × 10²¹ V/m² where it is small.", "Where the asymmetry is near 1, Vzz's sign and axis say little."]}, "run_times": {"this_property": ["r²SCAN single point with electric field gradients (10 atoms, 1,701 k-points): 50 s on 16 vCPUs (Intel Xeon).", "r²SCAN single point with electric field gradients on a coarser k-mesh as a check (10 atoms, 882 k-points): 54 s on 16 vCPUs (Intel Xeon).", "r²SCAN single point (10 atoms, 450 k-points): 28 s on 16 vCPUs (AMD EPYC).", "Together these used 35 vCPU-minutes."]}}